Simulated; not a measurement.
{"formula": "Sc2HfRu3Ge3", "space_group": "Amm2", "property": "relaxed structure and formation energy", "method": {"name": "r²SCAN", "program": "dft", "known_error": "On alloys and other crystals with few anions or none in our tests, it missed measured formation enthalpies by 0.05 eV per atom and volumes by 1.5% on average. Its competing phases and elements may have used one too. Put on one zero, their energies agreed within 0.13 meV per atom in nine of ten, but about one magnetic run in fifty ended in another state."}, "notes": ["A learned potential took the relaxation's first steps, and DFT finished it. No distortion of lower symmetry was looked for, except any that an order of spins or orbitals brings, so the crystal may be unstable against one.", "The values with spin–orbit coupling rest on a further run, with no atom moved and the spins started along c. All the others leave it out.", "The hull is built from a list of measured and predicted phases of these elements, in the same method. Most of those were relaxed by a learned potential and then loosely by DFT, which in a few left the potential's cell as it was.", "In our tests the cohesive energies of 22 transition metals missed by 0.4 eV per atom on average, and a compound carries its elements' errors in proportion.", "The states at the Fermi level are averaged over about 0.1 eV.", "A label such as Ru1 counts that element's sites, in the structure's order.", "Our list of phases has no other structure of this formula, so none was compared."], "caution": "Some of these results are doubtful; see the notes after them.", "values": {"formation_energy_eV_per_atom": -0.838, "energy_above_hull_meV_per_atom": 0, "cohesive_energy_eV_per_atom": 5.83, "band_gap_eV": 0.0, "states_at_fermi_level_per_eV_per_atom": 0.37, "unenhanced_sommerfeld_coefficient_mJ_per_K2_per_mol_of_atoms": 0.87, "density_g_per_cm3": 9.01, "volume_Å3_per_atom": 16.16, "magnetic_order": "ferrimagnetic", "kind_of_order_is_decided_in_this_method": false, "net_moment_μB_per_formula_unit": 0.01, "formation_energy_with_spin_orbit_eV_per_atom": -0.838, "band_gap_with_spin_orbit_eV": 0.0, "states_at_fermi_level_with_spin_orbit_per_eV_per_atom": 0.37, "dimensions_of_bonding": 3, "is_polar": true, "nearest_neighbours_Å": {"Ru–Ge": 2.47, "Sc–Ge": 2.73, "Hf–Ge": 2.76}, "neighbours": {"Sc": "5 Ge (2 at 2.73, 2 at 2.74 and 1 at 2.78 Å), 6 Ru (2 at 2.96, 2 at 3.02 and 2 at 3.05 Å), 4 Sc (2 at 3.55 and 2 at 3.62 Å) and 2 Hf at 3.61 and 3.62 Å", "Hf": "5 Ge (4 at 2.76 and 1 at 2.81 Å), 6 Ru (2 at 2.96 and 4 at 2.99 Å), 2 Hf at 3.55 Å and 4 Sc (2 at 3.61 and 2 at 3.62 Å)", "Ru1": "4 Ge (2 at 2.47 and 2 at 2.63 Å), 2 Hf at 2.96 Å, 2 Ru at 3.00 Å and 4 Sc at 3.02 Å", "Ru2": "4 Ge (2 at 2.47, 1 at 2.62 and 1 at 2.63 Å), 2 Ru at 2.92 and 3.00 Å, 4 Sc (2 at 2.96 and 2 at 3.05 Å) and 2 Hf at 2.99 Å", "Ge1": "6 Ru at 2.47 Å, 2 Sc at 2.78 Å and 1 Hf at 2.81 Å", "Ge2": "3 Ru (1 at 2.62 and 2 at 2.63 Å), 4 Sc (2 at 2.73 and 2 at 2.74 Å) and 2 Hf at 2.76 Å"}, "shortest_distances_of_other_pairs_Å": {"Ge–Ge": 3.55}, "lowest_mixture_of_other_formulas": [{"formula": "ScRuGe", "space_group": "P-62m", "share_of_atoms": 0.667, "formation_energy_eV_per_atom": -0.849, "structure_is_from": "the Materials Project"}, {"formula": "HfRuGe", "space_group": "Ima2", "share_of_atoms": 0.333, "formation_energy_eV_per_atom": -0.815, "structure_is_by_analogy": true}], "energy_above_that_mixture_meV_per_atom": 0}, "structure": {"cell": {"a": 3.554, "b": 11.89, "c": 6.885}, "sites": [["Sc", "4d", 0, 0.2031, 0], ["Hf", "2a", 0, 0, 0.3917], ["Ru", "2b", 0.5, 0, 0.0481], ["Ru", "4e", 0.5, 0.1228, 0.668], ["Ge", "2a", 0, 0, 0.7992], ["Ge", "4e", 0.5, 0.1683, 0.2952]], "relaxed_in": "r²SCAN", "before_relaxation": {"source": "a calculated one from the Open Quantum Materials Database", "space_group": "Amm2", "cell": {"a": 3.591, "b": 11.934, "c": 6.884}, "sites": [["Sc", "4d", 0, 0.2034, 0], ["Hf", "2a", 0, 0, 0.3888], ["Ru", "2b", 0.5, 0, 0.049], ["Ru", "4e", 0.5, 0.1231, 0.6674], ["Ge", "2a", 0, 0, 0.7986], ["Ge", "4e", 0.5, 0.1688, 0.295]]}}, "notes_on_the_results": {"notes": ["The formation energy is relative to hcp Sc (ferromagnetic in r²SCAN, unlike the real metal; the moments lower that metal by about 40 meV per Sc atom), hcp Hf, hcp Ru and diamond Ge.", "The relaxed crystal is itself among the listed phases, one from OQMD.", "The magnetic order is undecided, since the lowest states are too close to rank with confidence. DFT often gives a metal weak moments that the real one lacks, so this one's may not be real."]}, "run_times": {"relaxation_and_ground_state": ["The learned potential PET-MAD, first guess at the structure, which DFT may not use (9 atoms): 15 s on 4 vCPUs (AMD EPYC).", "r²SCAN single point, 8 runs (9 atoms): from 20 s (224 k-points, light settings) to 59 s (336 k-points, spin-polarised, light settings) on 4 vCPUs (AMD EPYC), summing to 5.0 min.", "r²SCAN single point, 8 runs (spin-polarised): from 30 s (18 atoms, 112 k-points, light settings) to 2.4 min (18 atoms, 168 k-points, light settings) on 16 vCPUs (AMD EPYC), summing to 7.5 min.", "r²SCAN relaxation, 2 runs (9 atoms): 26 s (672 k-points, 5 steps) and 48 s (256 k-points, spin-polarised, 6 steps) on 16 vCPUs (AMD EPYC).", "r²SCAN single point with band energies (9 atoms, 672 k-points, bands at 262 k-points, spin-polarised): 60 s on 16 vCPUs (AMD EPYC).", "r²SCAN single point with density of states (9 atoms, 150 k-points, 1,200-point k-mesh for the density of states, spin-polarised): 27 s on 16 vCPUs (AMD EPYC).", "r²SCAN+SOC single point with density of states (9 atoms, 150 k-points, 1,200-point k-mesh for the density of states): 3.6 min on 16 vCPUs (AMD EPYC).", "Together these used 4.0 vCPU-hours."]}}